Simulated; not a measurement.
{"formula": "Pr2MoB2O9", "space_group": "P-1", "property": "point defect", "of": {"defect": "Zr on Pr's site", "site": ["Pr", "2i", 0.3449, 0.2948, 0.9519]}, "method": {"name": "HSE06 supercell at one k-point, with the atoms held where r²SCAN left them after a search in PBEsol, and corrected for its size", "program": "VASP 6.6.1, with our DFT code for the band gap and the permittivities, and pydefect 0.10.1 for the correction"}, "notes": ["Charges from +1 to −1 were calculated, in a supercell of 84 atoms whose images lie 10.0 Å apart. There, at one mean-value k-point, away from Γ, VASP relaxed twelve defect structures with PBEsol, and then, with r²SCAN, the best at each charge that the defect held. A relaxation stops, often at its first step in the second functional, once it is predicted to gain under 4 meV more in the first or 8 meV in the second, and that gain is counted. One that runs out of steps may have up to 50 meV left. The size correction (after Kumagai and Oba) uses a static permittivity of 9.6 to 11.4 by axis. Of two sites it is on the one that is lowest at a charge of +1, by 0.46 eV in PBEsol. Its other charges were started only there, and on another site its levels may differ.", "Only the nearest neighbours are listed, so longer bonds may be left out.", "In such a compound of Mo, HSE06's gap may be too wide as well as too narrow, and the levels' depths err with it.", "The remaining notes are on the crystal's structure and ground state.", "Pr is calculated as trivalent, with its 4f electrons held in the core, so their moment and levels are left out. Its PAW file is pslibrary's, regenerated with an added f projector that was set by agreement with VASP.", "Pr's filled 4f level can really lie above the anions' bands, and narrow the gap greatly.", "The gap in r²SCAN is usually too narrow, unless a real 4f level lies inside it."], "caution": "Some of these results are doubtful; see the notes after them.", "values": {"host_band_gap_eV": 4.73, "stable_charges": [1, 0], "further_charges_may_be_stable": true, "transition_levels": [{"charges": "+1/0", "above_valence_band_eV": 4.0, "below_conduction_band_eV": 0.73}]}, "structure": {"cell": {"a": 5.311, "b": 7.036, "c": 10.633, "alpha": 74.89, "beta": 76.24, "gamma": 73.38}, "sites": [["Pr", "2i", 0.1304, 0.4204, 0.3145], ["Pr", "2i", 0.3449, 0.2948, 0.9519], ["Mo", "2i", 0.4666, 0.7905, 0.4193], ["B", "2i", 0.0425, 0.9114, 0.1369], ["B", "2i", 0.2386, 0.7483, 0.8443], ["O", "2i", 0.0248, 0.7182, 0.1448], ["O", "2i", 0.0471, 0.6444, 0.8599], ["O", "2i", 0.1904, 0.9569, 0.8151], ["O", "2i", 0.1925, 0.3165, 0.5567], ["O", "2i", 0.2663, 0.9754, 0.0765], ["O", "2i", 0.2677, 0.7093, 0.5697], ["O", "2i", 0.3595, 0.0552, 0.378], ["O", "2i", 0.4211, 0.6729, 0.2993], ["O", "2i", 0.4897, 0.6366, 0.8656]], "relaxed_in": "r²SCAN", "starting_structure": "a measured one from the Crystallography Open Database"}, "ground_state": {"method": "r²SCAN", "program": "our DFT code", "energy_above_hull_meV_per_atom": 0, "magnetic_order_without_4f_moments": "none"}, "notes_on_the_results": {"notes": ["VASP then ran HSE06 on two of the defect's structures and on the perfect cell, with the atoms held. Those are the states that were stable in r²SCAN or might become so, with any other spin that lay lowest in PBEsol but that neither of the two could hold, and the hybrid hasn't tested any other charge. The valence-band top is the perfect cell's highest level, moved by r²SCAN's step from its k-point to the true top, and the gap of 4.7 eV is HSE06's by our DFT code. The 4f electrons of Pr are held in the core, so any band edge, level or trapping that they would bring is left out.", "As the Fermi level rises through the gap, the defect's charge goes from +1 to 0. (+1/0) lies 4.00 eV above the valence-band top and 0.73 eV below the conduction-band bottom. No negative state was found to be stable in the gap (but no starting structure put a second electron into the first one's distortion).", "Counting from the valence-band top, the study from r²SCAN's energies, in the same gap, has (+1/0) at 3.32 eV. That study's energy at a charge of 0 isn't plain r²SCAN's, whose self-interaction tends to spread a carrier. The trapped electron's energy is taken from its orbital, as calculated in the same structure without that carrier.", "At a charge of +1, it has 7 O at 2.14 to 2.45 Å, where Pr had 8 O at 2.39 to 2.65 Å (of which 1 O is now 3.09 Å away). At a charge of 0, with one unpaired electron and 84% of the atoms' spin on one Mo, it has 8 O at 2.17 to 2.52 Å, where Pr had 8 O at 2.39 to 2.65 Å.", "With self-interaction taken out, the study in r²SCAN traps an electron 1.42 eV from the conduction-band bottom, at a charge of 0. Methods can differ by half an eV or more on such a carrier, even on one structure.", "Where Zr has a partly filled d or f shell, its levels are less sure, since its structures and spins come from semilocal functionals, and a hybrid too can misplace such a shell. At a charge of −1 the extra electrons spread widely from each of the search's usual starting structures that settled in PBEsol, whose conduction band lies too low. A DX centre isn't ruled out."], "on_the_method": {"known_error": "Twenty donors' levels were 0.13 eV from measured ones on average, but the eight deeper than 0.1 eV were 0.3 off and the worst 1.2."}}, "run_times": {"this_property": ["Our DFT code, r²SCAN single point (28 atoms, 24 k-points): 22 s on 4 vCPUs (AMD EPYC).", "Our DFT code, HSE06 single point with band energies (28 atoms, 18 k-points, bands at 5 k-points): 2.9 min on 16 vCPUs (AMD EPYC).", "Our DFT code, r²SCAN single point with band energies (28 atoms, 64 k-points, bands at 4 k-points): 13 s on 16 vCPUs (AMD EPYC).", "Our DFT code, r²SCAN DFPT Γ-point phonons, permittivity and Born charges with their ground state (28 atoms, 24 k-points): 31 min on 16 vCPUs (AMD EPYC).", "pydefect, finite-size charge corrections, 16 runs: 2 to 4 s each on 4 vCPUs, summing to 43 s.", "Its runs, timed or not, include those on the perfect crystal, and the semilocal search for the defect's structures."]}}